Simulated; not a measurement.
{"formula": "Cm(CO3)F", "space_group": "P-62m", "property": "refractive index and optical absorption", "method": {"name": "r²SCAN by independent particles, moved to HSE06's gap, without excitons, local fields, phonons or spin–orbit coupling", "program": "dft", "known_error": "We have no test on magnets, and in our tests on 54 other crystals with direct gaps over 1.2 eV, it missed the refractive index measured below the gap by 3% on average."}, "notes": ["In a magnet one shift for all transitions is crude, and those within an ion's own shell, which colour many such crystals, are missing. If p, d or f levels of Cm form a band edge, spin–orbit coupling mixes them, which can brighten a weak or forbidden transition, though not one that parity forbids. r²SCAN misplaces the f levels of Cm, so the transitions from or to them are unreliable.", "Spin–orbit coupling, which is left out, narrows the band gap by an estimated 0.63 eV, and may move the onsets by as much.", "The onsets share the error of HSE06's gap. We have no test on such magnets, and in our tests on four magnetic dioxides of actinides HSE06 missed the measured gap by 0.3 eV on average.", "The remaining notes are on the crystal's structure and ground state.", "Nearly all the compounds of Cm from which the hull is built are copies of like elements' compounds, so a missing competing phase is likelier than usual.", "The gap in r²SCAN is typically 20 to 30% too narrow, by our tests.", "With spin–orbit coupling a gap in r²SCAN is usually too narrow, so it needn't be nearer the real one than the gap without.", "r²SCAN can choose the wrong magnetic order, or give one to a crystal that really has none."], "caution": "The crystal's structure or ground state is in some doubt; see the notes after the results.", "structure": {"cell": {"a": 7.102, "c": 4.84}, "sites": [["Cm", "3f", 0.3249, 0, 0], ["C", "3g", 0.6045, 0, 0.5], ["O", "3g", 0.4225, 0, 0.5], ["O", "6i", 0.6901, 0, 0.268], ["F", "1a", 0, 0, 0], ["F", "2c", "1/3", "2/3", 0]], "relaxed_in": "r²SCAN", "starting_structure": "a guess, made by putting other elements into another crystal's structure, with its cell estimated from like compounds, by learned potentials and a fit to DFT's volumes"}, "values": {"refractive_index_at_long_wavelengths": 1.76, "electronic_permittivity": 3.09, "refractive_index_at_589_nm": 1.77, "refractive_index_at_589_nm_by_polarisation": {"across c": 1.75, "along c": 1.83}, "birefringence_at_long_wavelengths": 0.079, "birefringence_at_589_nm": 0.083, "abbe_number": 70, "onset_of_direct_absorption_at_1_per_μm_eV": 6.55, "onset_above_band_gap_eV": 0.06, "onset_of_direct_absorption_at_10_per_μm_eV": 6.68, "direct_absorption_at_589_nm_per_μm": 0, "efficiency_of_an_ideal_solar_cell_0.5_μm_thick_by_direct_absorption_percent": 0.0}, "ground_state": {"method": "r²SCAN", "program": "dft", "energy_above_hull_meV_per_atom": 0, "magnetic_order": "antiferromagnetic"}, "notes_on_the_results": {"notes": ["Every transition is moved up by 2.23 eV, which makes the least direct gap 6.51 eV, as in HSE06. That is also its band gap, to within 0.02 eV.", "The transition across r²SCAN's least direct gap is forbidden or nearly so: its Kane energy 2|p|²/m is under 0.01 eV. The first transition at that point whose mean Kane energy is 1 eV or more lies 2.20 eV higher.", "The polarisations' onsets lie close together: their spread, from where one reaches 1 per μm to where all do, is 0.02 eV.", "Up to 14 eV, the mean ε₂, smoothed by 0.1 eV, has peaks of 0.67 at 6.8 eV, 3.0 at 8.9 eV and 7.4 at 10.1 eV.", "The remaining notes are on the crystal's structure and ground state.", "The ground state's band edges weren't searched for again with spin–orbit coupling, so its gap with that may be too wide."]}, "run_times": {"this_property": ["HSE06 single point with band energies (36 atoms, 18 k-points, bands at 2 k-points, spin-polarised): 2.9 min on 16 vCPUs (AMD EPYC).", "r²SCAN single point with independent-particle optics, 2 runs (36 atoms, 108 k-points, spin-polarised): 68 s (1 k-point for the optics, 130 empty bands) and 15 min (169 empty bands, k·p interpolation between the k-points) on 16 vCPUs (AMD EPYC).", "Together these used 5.0 vCPU-hours."]}}